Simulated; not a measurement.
{"formula": "MoGaGe", "space_group": "Fdd2", "property": "plasma frequency and Fermi velocity", "method": {"name": "r²SCAN", "program": "The DFT code and BoltzTraP2 26.3.1", "known_error": "In our tests on 28 metals, its plasma frequencies missed the measured ones by 13% in the median and were mostly too high, most of all in the magnets Fe and FeSn, at 1.7 and 2.6 times the measured."}, "notes": ["BoltzTraP2 interpolated the bands from 428 irreducible k-points. The sums over the Fermi surface are at 300 K, without spin–orbit coupling. The plasma frequency is Drude's, unscreened. All electrons are taken to have one mean free path λ, which isn't calculated. Correlations that make electrons heavier are left out."], "caution": "The crystal's structure or ground state is in some doubt; see the notes after the results.", "structure": {"cell": {"a": 4.863, "b": 8.78, "c": 8.46}, "sites": [["Mo", "8a", 0, 0, 0], ["Ga", "8a", 0, 0, 0.3356], ["Ge", "8a", 0, 0, 0.6622]], "relaxed_in": "r²SCAN", "starting_structure": "a calculated one from the Alexandria database"}, "values": {"plasma_frequency_eV": 3.44, "rms_fermi_velocity_1e5_m_per_s": 3.45, "resistivity_times_mean_free_path_1e-16_ohm_m2": 15.1, "lowest_plasma_frequency_eV": 3.37, "highest_plasma_frequency_eV": 3.55, "resistivity_times_mean_free_path_along_best_axis_1e-16_ohm_m2": 14.8, "resistivity_times_mean_free_path_along_worst_axis_1e-16_ohm_m2": 15.7}, "ground_state": {"method": "r²SCAN", "program": "dft", "energy_above_hull_meV_per_atom": 31, "magnetic_order": "none"}, "notes_on_the_results": {"notes": ["The plasma frequency is 3.55 eV along c, 3.39 along b and 3.37 along a, with a root mean square of 3.44. On their own k-mesh, these sums have 0.57 states per eV and atom at the Fermi level.", "The resistivity times λ is 14.8 × 10⁻¹⁶ Ω m² along b, 14.9 along c and 15.7 along a, with a harmonic mean of 15.1.", "The remaining notes are on the crystal's structure and ground state.", "Another structure of this formula, one built by analogy with a form of MoAlGe, in space group P3_212, lies 11 meV per atom below the crystal."]}, "run_times": {"this_property": ["r²SCAN single point with band energies, 2 runs (6 atoms, 8×8×8 k-mesh): 32 s (bands at 160 k-points) and 57 s (bands at 320 k-points) on 4 vCPUs (Intel Xeon).", "r²SCAN single point with band energies (6 atoms, 8×8×8 k-mesh, bands at 428 k-points): 13 s on 16 vCPUs (Intel Xeon).", "BoltzTraP2, band interpolation and Boltzmann transport, 2 runs (6 atoms): 4 s (2 bands, 160 irreducible k-points) and 5 s (3 bands, 428 irreducible k-points) on 4 vCPUs (AMD EPYC).", "Together these used 10 vCPU-minutes."]}}